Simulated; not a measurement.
{"formula": "CaWO4", "space_group": "I4_1/a", "property": "relaxed structure and formation energy", "method": {"name": "r²SCAN", "program": "dft", "known_error": "On oxides and halides in our tests, it missed measured formation enthalpies by 0.07 eV per atom and volumes by 1% on average. Its competing phases and elements may have used one too. Put on one zero, their energies agreed within 0.13 meV per atom in nine of ten, but about one magnetic run in fifty ended in another state."}, "notes": ["A learned potential took the relaxation's first steps, and DFT finished it. No distortion of lower symmetry was looked for, except any that an order of spins or orbitals brings, so the crystal may be unstable against one.", "The values with spin–orbit coupling rest on a further run, with no atom moved. All the others leave it out.", "The hull is built from a list of measured and predicted phases of these elements, in the same method. Most of those were relaxed by a learned potential and then loosely by DFT, which in a few left the potential's cell as it was.", "In our tests the cohesive energies of 22 transition metals missed by 0.4 eV per atom on average, and a compound carries its elements' errors in proportion.", "The formation energy is relative to fcc Ca, bcc W and O₂ molecules.", "In a wide-gap oxide of Ti, V, Nb, Ta, Mo or W, the gap in r²SCAN is typically 0 to 15% below the measured edge of absorption, by our tests."], "structure": {"origin_choice": 2, "cell": {"a": 5.243, "c": 11.342}, "sites": [["Ca", "4a", 0, 0.25, 0.125], ["W", "4b", 0, 0.25, 0.625], ["O", "16f", 0.1533, 0.0086, 0.711]], "relaxed_in": "r²SCAN", "before_relaxation": {"source": "a measured one from the Crystallography Open Database", "space_group": "I4_1/a", "origin_choice": 2, "cell": {"a": 5.243, "c": 11.374}, "sites": [["Ca", "4a", 0, 0.25, 0.125], ["W", "4b", 0, 0.25, 0.625], ["O", "16f", 0.1488, 0.0038, 0.7159]]}}, "values": {"formation_energy_eV_per_atom": -2.876, "energy_above_hull_meV_per_atom": 0, "cohesive_energy_eV_per_atom": 6.44, "band_gap_eV": 4.6, "gap_is_direct": true, "least_direct_gap_eV": 4.6, "density_g_per_cm3": 6.13, "volume_Å3_per_atom": 12.99, "magnetic_order": "none", "formation_energy_with_spin_orbit_eV_per_atom": -2.867, "band_gap_with_spin_orbit_eV": 4.56, "least_direct_gap_with_spin_orbit_eV": 4.56, "dimensions_of_bonding": 3, "is_polar": false, "nearest_neighbours_Å": {"W–O": 1.79, "Ca–O": 2.44}, "neighbours": {"Ca": "8 O (4 at 2.44 and 4 at 2.47 Å) [CaO₈ triangular dodecahedron]", "W": "4 O at 1.79 Å [WO₄ tetrahedron, angles 107 to 114°]", "O": "1 W at 1.79 Å and 2 Ca at 2.44 and 2.47 Å"}, "shortest_distances_of_other_pairs_Å": {"Ca–W": 3.71, "Ca–Ca": 3.86, "W–W": 3.86}, "lowest_mixture_of_other_formulas": [{"formula": "Ca2WO5", "space_group": "P2_1/c", "share_of_atoms": 0.667, "formation_energy_eV_per_atom": -2.954, "structure_is_from": "the Materials Project"}, {"formula": "WO3", "space_group": "Pbcn", "share_of_atoms": 0.333, "formation_energy_eV_per_atom": -2.313, "structure_is_from": "the Materials Project"}], "energy_above_that_mixture_meV_per_atom": -135}, "measured": ["Measured at an unlisted temperature: a = 5.243 Å and c = 11.374 Å (Hazen et al., Journal of Physics and Chemistry of Solids, 1985; COD 9009627). The relaxed volume is 0.3% smaller. In the measured cell, the relaxed fractional coordinates put every atom within 0.07 Å of its measured place.", "The measured enthalpy of formation is −2.842 eV per atom, at room temperature, taken here to be of the form with space group I4_1/a (quoted by Friedrich et al., arXiv:1811.08952, 2018).", "The measured bulk modulus is 74 ± 7 GPa, at room temperature, by x-ray diffraction under pressure, on a powder (Errandonea et al., arXiv:cond-mat/0504133, 2005).", "The measured slope of the bulk modulus with pressure is 5.6 ± 0.9, at room temperature, by x-ray diffraction under pressure, on a powder (Errandonea et al., arXiv:cond-mat/0504133, 2005).", "The measured pressure of the first change of structure is 10.8 GPa, to the fergusonite structure, at room temperature, by x-ray diffraction, on a powder (Errandonea et al., arXiv:cond-mat/0504133, 2005).", "The measured melting point is 1853 K, by quenching in sealed capsules (Chang et al., Journal of the American Ceramic Society, 1966).", "The measured heat capacity is 19.02 J/(K·mol of atoms), at 298 K, by adiabatic calorimetry (Lyon and Westrum, The Journal of Chemical Physics, 1968).", "The measured standard entropy is 21.07 J/(K·mol of atoms), at 298 K, by adiabatic calorimetry (Lyon and Westrum, The Journal of Chemical Physics, 1968).", "The measured linear thermal expansion is 21.4 × 10⁻⁶/K, along c, from 298 to 1,273 K, by x-ray diffraction (Achary et al., Journal of Physics and Chemistry of Solids, 2006). Expansion usually quickens as a crystal warms, so a value that takes in higher temperatures tends to lie above the one at 300 K.", "The measured linear thermal expansion is 12.7 × 10⁻⁶/K, in the basal plane, from 298 to 1,273 K, by x-ray diffraction (Achary et al., Journal of Physics and Chemistry of Solids, 2006). Expansion usually quickens as a crystal warms, so a value that takes in higher temperatures tends to lie above the one at 300 K.", "The measured highest Raman-active phonon that isn't an LO mode is 910 cm⁻¹, by Raman scattering, on a single crystal (Frank et al., Crystals, 2019).", "The measured static permittivity is 9.03, along c, at 295 K, by microwave whispering-gallery modes, on a single crystal (Hartman et al., arXiv:2507.21662, 2025).", "The measured static permittivity is 10.76, in the basal plane, at 295 K, by microwave whispering-gallery modes, on a single crystal (Hartman et al., arXiv:2507.21662, 2025).", "The measured refractive index is 1.892, for light of 2,000 nm polarised along c, by minimum deviation in a prism, on a single crystal (Bond, Journal of Applied Physics, 1965).", "The measured refractive index is 1.879, for light of 2,000 nm polarised in the basal plane, by minimum deviation in a prism, on a single crystal (Bond, Journal of Applied Physics, 1965).", "The measured elastic constants are C₁₁ = 150.6 GPa, C₁₂ = 65.9 GPa, C₃₃ = 135.6 GPa and C₄₄ = 35.6 GPa, at 4.2 K, from ultrasound velocities (quoted by Hayasaka et al., Solid State Communications, 2007).", "The measured elastic constants are C₁₃ = 56.2 GPa and C₆₆ = 45.1 GPa, at 300 K (quoted by Erba et al., The Journal of Chemical Physics, 2015).", "A measured enthalpy of formation is usually for about 298 K, and from the elements in their standard states. It includes zero-point motion and the heat that the compound and its elements take up from 0 K, which a calculated formation energy leaves out.", "A measured gap includes the effects of vibrations and of spin–orbit coupling, which usually narrow it, and an optical one is lower again by the exciton's binding. Where the gap is indirect, a value that isn't said to be direct or indirect may be the lowest direct gap.", "Measured: density 6.1 g/cm³ (scheelite, single crystal).", "Measured: density 6.01 g/cm³ (scheelite).", "Measured: formation enthalpy -1645.2 kJ/mol (single crystal, 298 K).", "Measured: formation enthalpy -1645.2 kJ/mol (scheelite, 298.15 K).", "Measured: volume 13.04 Å³/atom (298 K, diffraction).", "Measured: volume 13.02 Å³/atom (298 K, diffraction)."], "notes_on_the_results": {"notes": ["Through its 8 O, Ca shares edges with 4 Ca, and corners with 8 W. Through its 4 O, W shares corners with 8 Ca.", "An estimate puts this formula's other structure higher. It rests on a stored DFT result in the DFT code's r²SCAN+rVV10, shifted by a fit to the scale of the DFT code's r²SCAN. Only the shift depends on a structure that a learned potential relaxed. The nearest is in space group P2/c, and is estimated to lie about 30 meV per atom higher.", "The relaxed crystal is itself among the listed phases, one from the Materials Project, and the Materials Project or the COD lists a sample in its space group.", "No moments survive from a start with parallel spins.", "The band gap is direct, at Γ."]}, "run_times": {"relaxation_and_ground_state": ["r²SCAN single point, 3 runs (12 atoms): from 7 s (36 k-points) to 10 s (245 k-points) on 4 vCPUs (Intel Xeon), summing to 26 s.", "r²SCAN relaxation (12 atoms, 75 k-points, 5 steps): 9 s on 4 vCPUs (Intel Xeon).", "r²SCAN single point with band energies, 2 runs (12 atoms, 75 k-points): 8 s (bands at 3 k-points) and 13 s (bands at 80 k-points) on 4 vCPUs (Intel Xeon).", "r²SCAN+SOC single point with band energies (12 atoms, 36 k-points, bands at 10 k-points): 16 s on 4 vCPUs (Intel Xeon).", "Together these used 4.8 vCPU-minutes."]}}